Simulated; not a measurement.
{"formula": "Rb3BiS3", "space_group": "P2_13", "property": "Bader charges", "method": {"name": "r²SCAN+rVV10, with Bader's analysis of the density", "program": "our DFT code", "known_error": "In our tests on over 100 crystals, our DFT code's and VASP's mean charges of an element differed by 0.01 e in the median, and by about 0.3 e at most, in perchlorates, where our DFT code's match a calculation with all the electrons."}, "notes": ["A Bader charge is not an oxidation state: in a salt it's usually smaller, and in an alloy it also counts how the atoms share the space.", "Our own script averages the atoms' charges, and gives any maximum of the density on a bond between two like atoms of a non-metal or metalloid to those atoms.", "The values leave out spin–orbit coupling.", "The remaining notes are on the crystal's structure and ground state.", "Without spin–orbit coupling, the gap in r²SCAN+rVV10 of a compound of Pb, Bi or Po can be far wider than the real one, as it is in PbTe and Bi₂Te₃.", "With spin–orbit coupling a gap in r²SCAN+rVV10 is usually too narrow, so it needn't be nearer the real one than the gap without."], "structure": {"cell": {"a": 9.761}, "sites": [["Rb", "4a", 0.0681, 0.0681, 0.0681], ["Rb", "4a", 0.3116, 0.3116, 0.3116], ["Rb", "4a", 0.8213, 0.8213, 0.8213], ["Bi", "4a", 0.5341, 0.5341, 0.5341], ["S", "12b", 0.0025, 0.2141, 0.3933]], "relaxed_in": "r²SCAN+rVV10", "starting_structure": "a calculated one from the Open Quantum Materials Database"}, "values": {"mean_charges_e": {"Rb": 0.8, "Bi": 1.04, "S": -1.15}, "mean_basin_volumes_Å3": {"Rb": 28.3, "Bi": 33.0, "S": 38.2}}, "ground_state": {"method": "r²SCAN+rVV10", "program": "our DFT code", "energy_above_hull_meV_per_atom": 0, "magnetic_order": "none"}, "run_times": {"this_property": ["Our DFT code, r²SCAN+rVV10 single point with Bader charges (28 atoms, 54 k-points): 27 s on 16 vCPUs (Intel Xeon)."]}}